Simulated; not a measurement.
{"formula": "Cs2AgAuCl6", "space_group": "I4/mmm", "property": "lattice thermal conductivity", "of": {"temperature_K": 600}, "method": {"name": "the phonons' Boltzmann equation with three-phonon, four-phonon and isotope scattering, and wave-like tunnelling between branches, on forces from r²SCAN+rVV10", "program": "The DFT code, phono3py 4.13 and FourPhonon 1.3, with our own scripts for the force constants", "known_error": "In our tests near 300 K, some in PBEsol, crystals that were too anharmonic for this method or had imaginary modes came out at 0.3 to 4 times the measured value."}, "notes": ["An element's sites are numbered in the order in which the structure lists them.", "Wavevectors q are in the reciprocal axes of the conventional cell.", "The values leave out spin–orbit coupling.", "The remaining notes are on the crystal's structure and ground state.", "r²SCAN+rVV10 puts Cu's and Ag's filled d levels too high, so such a compound's gap is typically 1 to 2 eV too narrow, and can close."], "caution": "Some of these results are doubtful; see the notes after them.", "structure": {"cell": {"a": 7.199, "c": 10.977}, "sites": [["Cs", "4d", 0, 0.5, 0.25], ["Ag", "2a", 0, 0, 0], ["Au", "2b", 0, 0, 0.5], ["Cl", "4e", 0, 0, 0.2188], ["Cl", "8h", 0.2698, 0.2698, 0]], "relaxed_in": "r²SCAN+rVV10", "starting_structure": "a measured one from the Crystallography Open Database"}, "values": {"conductivity_W_per_m_K": null}, "ground_state": {"method": "r²SCAN+rVV10", "program": "dft", "energy_above_hull_meV_per_atom": 0, "magnetic_order": "none"}, "notes_on_the_results": {"notes": ["The conductivity isn't settled, since in displacements as large as thermal motion's at 600 K the cubic forces are 33.7% of the harmonic ones, and we trust force constants of the lattice at rest only up to 30%. The fitted force constants give no imaginary phonon.", "Its phonons' widths are on average 21.4% of their frequencies, counting none as over 100%, where we trust this perturbation theory only up to 8%. Without four-phonon scattering, whose calculated rates are unsure once they are so high, the mean width would be 9.1%. The solution itself came to 0.31 W/(m K), as a mean over directions. That and the figures below may be far off, and count as no values. In our tests, crystals that were too anharmonic mostly came out at 0.4 to 0.9 times their measured conductivities, but CuI at 4 times. The force constants were fitted to the forces in 82 randomly displaced supercells, with Born charges found by perturbation theory with r²SCAN.", "By direction, the solution came to 0.33 W/(m K) in the plane of a and b, and 0.26 along c.", "The heat capacity is 1.44 MJ/(m³ K). In displacements as large as classical thermal motion's, the cubic forces are 34% of the harmonic ones. The strongest bonds set that figure, which says little of a loosely held atom. Over all the modes, most of which carry little heat, the phonons' widths are on average 21.4% of their frequencies, and would be 9.1% without four-phonon scattering. Four-phonon collisions make 32% of the scattering of those that carry the heat.", "Half of the heat is carried by phonons below 27 cm⁻¹, and nine tenths below 63, in a spectrum that reaches 328 and whose widest gap runs from 156 to 225. Half is carried by free paths of over 4.2 nm, in modes that hold 0.85% of the heat capacity. Half is carried by phonons that are faster than 1.5 km/s, and half by those that live longer than 2.1 ps. These medians follow whichever modes still carry the heat, so more scattering can raise them.", "By frequency, in steps of 20 cm⁻¹ from zero, the shares of the heat are 29, 49, 12, 2, 3, 1 and 0%, with 5% above 140. By branch, counted from the lowest at each wavevector, the first 6 carry 23, 30, 28, 1, 2 and 1%, and the other 24 together 15%.", "These are the 8 modes with the largest shares of the heat on this mesh of 810 wavevectors, each with its number of equivalent wavevectors, its frequency, speed and lifetime, and their joint share: branch 3 at q = (1/9, 0, 0), ×4, 16 cm⁻¹, 3.0 km/s, 7.3 ps, 4.6%; branch 2 at q = (1/9, 0, 0), ×4, 10 cm⁻¹, 1.9 km/s, 17 ps, 4.2%; branch 3 at q = (1/9, 0, 1/5), ×8, 22 cm⁻¹, 2.6 km/s, 4.3 ps, 3.9%; branch 3 at q = (0, 0, 1/5), ×2, 18 cm⁻¹, 2.9 km/s, 9.5 ps, 3.4%; branch 2 at q = (1/9, 0, 1/5), ×8, 15 cm⁻¹, 1.8 km/s, 6.3 ps, 2.8%; branch 3 at q = (1/9, 1/9, 1/5), ×8, 27 cm⁻¹, 2.8 km/s, 2.8 ps, 2.5%; branch 3 at q = (2/9, 1/9, 1/5), ×16, 37 cm⁻¹, 2.5 km/s, 1.8 ps, 2.3%; branch 3 at q = (1/9, 1/9, 0), ×4, 24 cm⁻¹, 3.1 km/s, 3.7 ps, 2.2%. The modes nearest Γ also stand for the longer waves that the mesh misses, so their shares, and those of the lowest frequencies, depend on the mesh. The four-phonon rates are sampled at random, so the lifetime and share of a mode that is scattered mostly that way can be far off.", "It would be 39% higher without four-phonon scattering, the same with one isotope of each element, and the same by relaxation times. Tunnelling between modes gives 42% of it, or 0.13 W/(m K), which is left out of the shares of the heat above. Our own correction for the longest sound waves, which phono3py's mesh samples poorly, gives 7% of the conductivity. In grains of 100 nm, whose walls scatter every phonon, it is 0.29 W/(m K), or 94% as much. That includes 0.13 W/(m K) of tunnelling, which was calculated again with the walls' scattering added to the modes' widths. Of the heat in those grains, tunnelling aside, half is carried below 29 cm⁻¹ and nine tenths below 71, and the lowest three branches carry 80%. With tunnelling, the conductivity within such a grain is 0.32 W/(m K) along a, 0.32 along b and 0.24 along c. Tunnelling isn't calculated again for the mean values without four-phonon scattering and with one isotope of each element, but is held at 0.13 W/(m K).", "By the fitted force constants, the lowest optical mode at Γ is 46 cm⁻¹, moving the atoms mostly along c, with 99% of its kinetic energy on Cs; and the lowest mode of the waves that double the cell, at the zone-boundary point q = (0, 0, 1), is 34 cm⁻¹, moving the atoms mostly perpendicular to c, with 38% of its kinetic energy on Au, 30% on Cl (25% on Cl2) and 27% on Ag. Under 40 cm⁻¹ the fit can be off by tens of cm⁻¹, and can hide a weak instability. A mode can be low because its atoms are heavy, so these shares needn't show which atom is held most loosely.", "At 600 K its phonons are strongly damped. Heat then also shifts their frequencies, which is left out, and can change the value by a third or more.", "A separate calculation of its harmonic spectrum, by frozen waves, found no imaginary mode at its own wavevectors.", "The remaining notes are on the crystal's structure and ground state.", "Its volume ends 5% smaller than in the measured structure from which it began, which is beyond the usual error.", "Learned potentials relaxed some other structures of this formula and put them higher, and DFT didn't calculate them, so one may still be lower."]}, "run_times": {"this_property": ["Drawing of randomly displaced supercells: 1 s on 4 vCPUs (Intel Xeon).", "r²SCAN+rVV10 single point, 86 runs: from 11 s (30 atoms, 24 k-points) to 1.8 min (50 atoms, 50 k-points) on 16 vCPUs, summing to 42 min.", "r²SCAN DFPT permittivity and Born charges with their ground state (10 atoms, 128 k-points, 432-point k-mesh for the density and further k-points of its own for the field's response): 51 s on 16 vCPUs (AMD EPYC).", "phono3py and FourPhonon, phonon Boltzmann transport with three-phonon scattering and randomly sampled four-phonon processes, after a fit of force constants to given forces (10 atoms, 810 three-phonon q-points): 2.4 min on 16 vCPUs (Intel Xeon).", "Together these used 12 vCPU-hours."]}}